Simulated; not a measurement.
{"formula": "RbPu(SO4)2", "space_group": "P2/c", "property": "effective masses", "method": {"name": "r²SCAN without spin–orbit coupling or phonons, as the bare bands' conductivity masses, averaged over each edge's carriers at 300 K", "program": "The DFT code and BoltzTraP2 26.3.1"}, "notes": ["A carrier's mass is the harmonic mean over directions.", "The distance to the next band is the least at one k-point, among the states within 0.1 eV of the edge.", "The moments are held in their order, which a real crystal may have lost at 300 K. Another order, even of nearly the same energy, can halve or double a heavy mass.", "Values are capped at 50 mₑ. A heavier mass is only rough, and the interpolation's noise can make it far too light.", "In reality an actinide's 5f bands are much changed by spin–orbit coupling and by correlation, which are left out, so the figures for any edge that is made of them are only a rough guide.", "Coordinates of k are in the reciprocal axes of the conventional cell.", "The remaining notes are on the crystal's structure and ground state.", "A partly filled 5f shell has several states in r²SCAN, and a calculation can end in one that is up to 0.1 eV per atom above the lowest, with another gap and another ranking of the magnetic orders.", "r²SCAN puts the filled 5f levels of plutonium too high and the empty ones too low, so the real gap may be much wider than r²SCAN's, as it was by 1.5 to 2 eV in our tests of three dioxides.", "With spin–orbit coupling a gap in r²SCAN is usually too narrow, so it needn't be nearer the real one than the gap without.", "r²SCAN can choose the wrong magnetic order, or give one to a crystal that really has none."], "caution": "Some of these results are doubtful; see the notes after them.", "structure": {"cell": {"a": 8.908, "b": 5.279, "c": 7.935, "beta": 94.92}, "sites": [["Rb", "2e", 0, 0.1998, 0.25], ["Pu", "2f", 0.5, 0.1269, 0.25], ["S", "4g", 0.2767, 0.3051, 0.8442], ["O", "4g", 0.1378, 0.2924, 0.9256], ["O", "4g", 0.2744, 0.1346, 0.6946], ["O", "4g", 0.3086, 0.4315, 0.2936], ["O", "4g", 0.4113, 0.2112, 0.957]], "relaxed_in": "r²SCAN", "starting_structure": "a guess, made by putting other elements into another crystal's structure, and relaxing or resizing it with learned potentials"}, "values": {"electron_mass_mₑ": "over 50", "electron_masses_by_direction_mₑ": {"along b": "over 50", "at 2° from c": "over 50", "at 2° from the normal to the bc plane": "over 50"}, "electron_density_of_states_mass_mₑ": 34, "effective_density_of_conduction_states_at_300_K_per_cm3": 4.9e+21, "conduction_bottom_at": "zone-boundary point k = (0, 0.5, 0.5)", "distance_to_the_next_conduction_band_of_its_spin_eV": 0.03, "hole_mass_mₑ": "over 50", "hole_masses_by_direction_mₑ": {"along b": "over 50", "along c": "over 50", "normal to the bc plane": "over 50"}, "hole_density_of_states_mass_mₑ": 27, "effective_density_of_valence_states_at_300_K_per_cm3": 3.4e+21, "valence_top_at": "zone-boundary point k = (0, 0.5, 0)", "distance_to_the_next_valence_band_of_its_spin_eV": 0.18}, "ground_state": {"method": "r²SCAN", "program": "dft", "energy_above_hull_meV_per_atom": 0, "magnetic_order": "antiferromagnetic", "kind_of_order_is_decided_in_this_method": false}, "notes_on_the_results": {"notes": ["The conduction band comes within 0.02 eV of its bottom at the zone-boundary point k = (0, 0.5, 0) too.", "Electrons, whose edge lies at the zone-boundary point k = (0, 0.5, 0.5): 390 mₑ along b, 850 at 2° from c and 3300 at 2° from the normal to the bc plane, with a harmonic mean of 740. Their band comes within 0.02 eV of that edge at the zone-boundary point k = (0, 0.5, 0), where the gap counts as direct. Their density-of-states mass, with all bands and valleys, is 33.5 mₑ. At the edge's own wavevector, the next band of its spin lies 0.08 eV higher. Among the states within 0.1 eV of the edge, that vertical distance falls to about 0.03 eV.", "Holes, whose edge lies at the zone-boundary point k = (0, 0.5, 0): 180 mₑ along b, 1600 along c and 19000 normal to the bc plane, with a harmonic mean of 490. Their density-of-states mass, with all bands and valleys, is 26.6 mₑ. At the edge's own wavevector, the next band of its spin lies 0.26 eV lower. Among the states within 0.1 eV of the edge, that vertical distance falls to about 0.18 eV.", "The gap of these bands, 0.95 eV, is well under HSE06's, 3.67, so their edges may be other states than the real ones, or have other shapes.", "The remaining notes are on the crystal's structure and ground state.", "The ground state's moments on plutonium are the spins alone, without the orbital moments that spin–orbit coupling brings. The real moments on plutonium, and their order, may be quite different, or they may vanish.", "The magnetic order is undecided, since the lowest states are too close to rank with confidence."], "on_the_method": {"known_error": "We have no test on magnets or on bands as narrow as its electrons' and holes', whose masses depend strongly on the functional, and whose real carriers often hop as small polarons."}}, "run_times": {"this_property": ["r²SCAN single point with band energies, 4 runs (24 atoms, 120 k-points, spin-polarised): from 2.4 min (bands at 48 k-points) to 5.8 min (bands at 320 k-points) on 16 vCPUs (Intel Xeon), summing to 16 min.", "BoltzTraP2, band interpolation and Boltzmann transport (24 atoms, 8 bands, 48 irreducible k-points): 4 s on 4 vCPUs (AMD EPYC).", "Together these used 4.2 vCPU-hours."]}}